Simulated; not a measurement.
{"formula": "YMg14Al", "space_group": "Amm2", "property": "electric field gradients and quadrupole couplings", "method": {"name": "r²SCAN", "program": "dft", "known_error": "In our tests on 74 crystals, 83 quadrupole couplings of various elements lay typically 10% from the measured ones, and within 25% four times in five, though small ones can be far off."}, "notes": ["The gradients are for atoms at rest. Vzz is the tensor's principal value of largest size. A coupling is the size of eQVzz/h, for the isotope's tabulated quadrupole moment Q (Stone, IAEA, INDC(NDS)-0833, 2021). A site's number counts its element's sites in the structure's order."], "caution": "The crystal's structure or ground state is in some doubt; see the notes after the results.", "values": {"sites": {"Y": {"Vzz_1e21_V_per_m2": 3.6, "asymmetry": 0.72}, "Mg1": {"Vzz_1e21_V_per_m2": 0.46, "asymmetry": 0.07, "isotope": "25Mg", "quadrupole_coupling_size_MHz": 2.2, "highest_NQR_line_MHz": 0.658}, "Mg2": {"Vzz_1e21_V_per_m2": 0.36, "asymmetry": 0.01, "isotope": "25Mg", "quadrupole_coupling_size_MHz": 1.75, "highest_NQR_line_MHz": 0.524}, "Mg3": {"Vzz_1e21_V_per_m2": 0.17, "asymmetry": 0.25, "isotope": "25Mg", "quadrupole_coupling_size_MHz": 0.822, "highest_NQR_line_MHz": 0.244}, "Mg4": {"Vzz_1e21_V_per_m2": -0.37, "asymmetry": 0.28, "isotope": "25Mg", "quadrupole_coupling_size_MHz": 1.78, "highest_NQR_line_MHz": 0.525}, "Mg5": {"Vzz_1e21_V_per_m2": -1.12, "asymmetry": 0.17, "isotope": "25Mg", "quadrupole_coupling_size_MHz": 5.41, "highest_NQR_line_MHz": 1.61}, "Mg6": {"Vzz_1e21_V_per_m2": 0.28, "asymmetry": 0.42, "isotope": "25Mg", "quadrupole_coupling_size_MHz": 1.35, "highest_NQR_line_MHz": 0.393}, "Mg7": {"Vzz_1e21_V_per_m2": -0.45, "asymmetry": 0.32, "isotope": "25Mg", "quadrupole_coupling_size_MHz": 2.16, "highest_NQR_line_MHz": 0.635}, "Al": {"Vzz_1e21_V_per_m2": -2.79, "asymmetry": 0.06, "Vzz_axis": "along b (towards a neighbouring Y)", "isotope": "27Al", "quadrupole_coupling_size_MHz": 9.87, "highest_NQR_line_MHz": 2.96}}}, "structure": {"cell": {"a": 10.246, "b": 6.298, "c": 11.316}, "sites": [["Y", "2a", 0, 0, 0], ["Mg", "2b", 0.5, 0, 0.0074], ["Mg", "2b", 0.5, 0, 0.5054], ["Mg", "4c", 0.2354, 0, 0.3488], ["Mg", "4c", 0.2573, 0, 0.8418], ["Mg", "4d", 0, 0.2439, 0.7498], ["Mg", "4e", 0.5, 0.2452, 0.2577], ["Mg", "8f", 0.2521, 0.2498, 0.5943], ["Al", "2a", 0, 0, 0.5158]], "relaxed_in": "r²SCAN", "starting_structure": "a calculated one from the Alexandria database"}, "ground_state": {"method": "r²SCAN", "program": "dft", "energy_above_hull_meV_per_atom": 51, "magnetic_order": "none"}, "notes_on_the_results": {"notes": ["By Löwdin's projections, Al's p orbital along the axis of Vzz holds 1.20 electrons, and the two across it 1.10 each on average. These counts move charge from anions to cations, so they compare only between sites with like neighbours, and to about 0.03 electron. In our tests an imbalance of under 0.2 electron followed the gradient poorly.", "At Y, Mg1, Mg2, Mg3, Mg4, Mg5, Mg6 and Mg7, a coarser mesh of k-points may change the gradient by up to a quarter, or by 0.04 × 10²¹ V/m² where it is small.", "The remaining notes are on the crystal's structure and ground state.", "Learned potentials relaxed some other structures of this formula and put them higher, and DFT didn't calculate them, so one may still be lower."]}, "run_times": {"this_property": ["r²SCAN single point with electric field gradients, 2 runs (16 atoms): 17 s (256 k-points) and 26 s (600 k-points) on 16 vCPUs (AMD EPYC).", "r²SCAN single point (16 atoms, 648 k-points): 40 s on 16 vCPUs (AMD EPYC).", "Together these used 22 vCPU-minutes."]}}